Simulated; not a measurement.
{"formula": "LaZnAl11O19", "space_group": "P6_3mc", "property": "spin–orbit splittings at the band edges", "method": {"name": "r²SCAN with spin–orbit coupling", "program": "dft", "known_error": "In our tests on 11 semiconductors with no atom heavier than tellurium, r²SCAN's split-off energies were typically 5% under the measured ones (in Carrier and Wei, arXiv:cond-mat/0403409), while its gaps are usually too narrow, and its spin splittings have had only one test against measurement (Sakano et al., arXiv:1205.3005)."}, "notes": ["The bands, and so the gap, were made self-consistent with spin–orbit coupling, with no atom moved.", "Coordinates of k are in the reciprocal axes of the conventional cell.", "The remaining notes are on the crystal's structure and ground state.", "The gap in r²SCAN is typically 20 to 30% too narrow, by our tests."], "values": {"r²SCAN_gap_without_the_coupling_eV": 4.89, "r²SCAN_gap_with_the_coupling_eV": 4.84, "valence_top_at": "near k = (0.08, 0, 0)", "conduction_bottom_at": "K", "valence_spin_splitting_meV": 3, "conduction_spin_splitting_meV": 0}, "structure": {"cell": {"a": 5.585, "c": 22.091}, "sites": [["La", "2b", "1/3", "2/3", 0.0003], ["Zn", "2b", "1/3", "2/3", 0.2751], ["Al", "2a", 0, 0, 0.2509], ["Al", "2a", 0, 0, 0.4853], ["Al", "2b", "1/3", "2/3", 0.4367], ["Al", "2b", "1/3", "2/3", 0.558], ["Al", "2b", "1/3", "2/3", 0.7233], ["Al", "6c", 0.1673, 0.8327, 0.8558], ["Al", "6c", 0.1682, 0.8318, 0.1406], ["O", "2a", 0, 0, 0.103], ["O", "2a", 0, 0, 0.4019], ["O", "2b", "1/3", "2/3", 0.1863], ["O", "2b", "1/3", "2/3", 0.805], ["O", "6c", 0.1474, 0.8526, 0.305], ["O", "6c", 0.1566, 0.8434, 0.6976], ["O", "6c", 0.1805, 0.8195, 0.4976], ["O", "6c", 0.4935, 0.5065, 0.8998], ["O", "6c", 0.4962, 0.5038, 0.0966]], "relaxed_in": "r²SCAN", "starting_structure": "a guess, made by putting other elements into another crystal's structure, and relaxing or resizing it with learned potentials"}, "ground_state": {"method": "r²SCAN", "program": "dft", "energy_above_hull_meV_per_atom": 0, "magnetic_order": "none"}, "notes_on_the_results": {"notes": ["Without the coupling, neither edge is a threefold level that lies clear of the other bands, so no split-off energy is given.", "Spins at the valence edge: the band's two branches lie 2.7 meV apart. The edge lies 0.108 Å⁻¹ from Γ, where time reversal makes them meet, and under 1 meV higher than the band there. At Γ the level is fourfold, or nearly, so no one linear coefficient describes it.", "Spins at the conduction edge: the band's two branches lie within 1 meV of each other. The edge is a valley away from the k-points at which time reversal makes them meet, so it has no linear coefficient."]}, "run_times": {"this_property": ["r²SCAN+SOC single point with band energies (64 atoms, 16 k-points, with a search for the band edges over many further k-points): 2.5 min on 16 vCPUs (AMD EPYC)."]}}